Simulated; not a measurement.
{"formula": "HgAl2S4", "space_group": "Fd-3m", "property": "dielectric response", "method": {"name": "r²SCAN perturbation theory, at 0 K", "program": "dft", "known_error": "In our tests against measurements, in r²SCAN, electronic permittivities of main-group and closed-shell compounds were typically 4% too high (65 crystals), and static ones under 20 were 4% off (85, mostly measured at room temperature)."}, "notes": ["The indices and the reflectance, at normal incidence, hold well below the gap and above the vibrations, and the polarisability is by Clausius and Mossotti's relation.", "Tensors have x along a and y in the plane of a and b, and a Born tensor is that of the atom at its site's listed position, with a row for each direction of the field.", "The listed frequencies are harmonic, at Γ and transverse, with each degenerate set given once. Stability away from Γ wasn't calculated.", "The values leave out spin–orbit coupling.", "The remaining notes are on the crystal's structure and ground state.", "A real form can lie above another if it is made at high pressure or temperature. DFT can also misrank two forms, as r²SCAN puts rutile above anatase, and hcp Co above bcc.", "The gap in r²SCAN is typically 20 to 30% too narrow, by our tests."], "caution": "Some of these results are doubtful; see the notes after them.", "structure": {"origin_choice": 2, "cell": {"a": 10.318}, "sites": [["Hg", "8a", 0.125, 0.125, 0.125], ["Al", "16d", 0.5, 0.5, 0.5], ["S", "32e", 0.265, 0.265, 0.265]], "relaxed_in": "r²SCAN", "starting_structure": "a calculated one from the Materials Project"}, "values": {"static_permittivity": 13.4, "electronic_permittivity": 6.76, "ionic_permittivity": 6.63, "refractive_index": 2.6, "principal_refractive_indices": [2.6, 2.6, 2.6], "birefringence": 0.0, "reflectance_below_the_gap": 0.198, "electronic_polarisability_Å3_per_formula_unit": 21.6, "static_permittivity_tensor": [[13.4, 0, 0], [0, 13.4, 0], [0, 0, 13.4]], "electronic_permittivity_tensor": [[6.76, 0, 0], [0, 6.76, 0], [0, 0, 6.76]], "born_charges_e": [{"site": "Hg", "mean": 2.61}, {"site": "Al", "mean": 3.18, "tensor": [[3.18, 0.26, 0.26], [0.26, 3.18, 0.26], [0.26, 0.26, 3.18]]}, {"site": "S", "mean": -2.24, "tensor": [[-2.24, -0.25, -0.25], [-0.25, -2.24, -0.25], [-0.25, -0.25, -2.24]]}], "infrared_active_frequencies_cm-1": [71, 275, 329, 409], "permittivity_that_each_adds": [1.96, 1.19, 2.83, 0.65], "other_optical_frequencies_cm-1": [66, 139, 186, 195, 219, 255, 281, 313, 341, 372, 408, 433], "highest_polar_longitudinal_frequency_cm-1": 453}, "ground_state": {"method": "r²SCAN", "program": "dft", "energy_above_hull_meV_per_atom": 19, "magnetic_order": "none"}, "notes_on_the_results": {"notes": ["The k-mesh may be coarse for the vibrations. It wasn't refined further, since a small error in their forces would change the static permittivity by under 4%.", "Of the 6.63 that the ions add to the mean permittivity, 2.83 comes from the vibration at 329 cm⁻¹ (kinetic energy 61% Al and 39% S), 1.96 from that at 71 cm⁻¹ (41% Hg, 39% S and 20% Al) and 1.19 from that at 275 cm⁻¹ (58% S and 36% Al). The polar vibrations' mean frequency, weighted by what each adds and taken over inverse squares, is 123 cm⁻¹.", "The lowest optical vibration's kinetic energy is 97% Hg, and the highest one's 53% Al and 47% S.", "The structure's symmetry forbids piezoelectricity.", "The remaining notes are on the crystal's structure and ground state.", "The crystal lies 19 meV per atom above another structure of this formula, a measured one (COD 1537365) in space group I-4."]}, "run_times": {"this_property": ["r²SCAN DFPT Γ-point phonons, permittivity and Born charges with their ground state (14 atoms, 4×4×4 k-mesh, further k-points of its own for the field's response): 24 s on 16 vCPUs (Intel Xeon)."]}}